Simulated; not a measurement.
{"formula": "BaCaTiO4", "space_group": "P2_1/m", "property": "dielectric response", "method": {"name": "r²SCAN perturbation theory, at 0 K", "program": "dft"}, "notes": ["The indices and the reflectance, at normal incidence, hold well below the gap and above the vibrations, and the polarisability is by Clausius and Mossotti's relation. A single permittivity is a mean over directions, and the single index and the reflectance follow from the mean electronic permittivity. The principal indices are listed lowest first, and the birefringence is their spread.", "Tensors have x along a and y in the plane of a and b, and a Born tensor is that of the atom at its site's listed position, with a row for each direction of the field. An element's sites are numbered in the structure's order.", "The listed frequencies are harmonic, at Γ and transverse, with each degenerate set given once, and a negative one is imaginary. Stability away from Γ wasn't calculated.", "The remaining notes are on the crystal's structure and ground state.", "In a wide-gap oxide of Ti, V, Nb, Ta, Mo or W, the gap in r²SCAN is typically 0 to 15% below the measured edge of absorption, by our tests."], "caution": "Some of these results are doubtful; see the notes after them.", "values": {"static_permittivity": null, "electronic_permittivity": 3.36, "ionic_permittivity": null, "refractive_index": 1.83, "principal_refractive_indices": [1.795, 1.847, 1.855], "birefringence": 0.06, "reflectance_below_the_gap": 0.086, "electronic_polarisability_Å3_per_formula_unit": 12.4, "static_permittivity_tensor": null, "electronic_permittivity_tensor": [[3.42, 0, 0.01], [0, 3.22, 0], [0.01, 0, 3.44]], "born_charges_e": [{"site": "Ba", "mean": 2.77, "tensor": [[2.4, 0, 0.09], [0, 2.31, 0], [-0.17, 0, 3.6]]}, {"site": "Ca", "mean": 2.28, "tensor": [[2.59, 0, -0.49], [0, 2.27, 0], [-0.09, 0, 1.97]]}, {"site": "Ti", "mean": 3.19, "tensor": [[3.62, 0, 0.34], [0, 3.06, 0], [0.35, 0, 2.9]]}, {"site": "O1", "mean": -2.07, "tensor": [[-2.69, 0, 0.89], [0, -1.38, 0], [1.13, 0, -2.13]]}, {"site": "O2", "mean": -2.06, "tensor": [[-1.66, 0, -0.81], [0, -1.39, 0], [-0.9, 0, -3.11]]}, {"site": "O3", "mean": -2.06, "tensor": [[-2.13, 0.45, -0.02], [0.38, -2.44, 0], [-0.16, 0.06, -1.62]]}], "infrared_active_frequencies_cm-1": [-42, 60, 96, 159, 165, 182, 231, 241, 254, 266, 292, 321, 372, 445, 664, 708, 723, 803], "permittivity_that_each_adds": null, "other_optical_frequencies_cm-1": [65, 82, 100, 117, 137, 146, 175, 176, 188, 233, 251, 273, 313, 318, 349, 376, 423, 678, 714, 733, 777], "highest_polar_longitudinal_frequency_cm-1": 872}, "structure": {"cell": {"a": 5.854, "b": 5.942, "c": 7.116, "beta": 108.02}, "sites": [["Ba", "2e", 0.2229, 0.25, 0.4374], ["Ca", "2e", 0.3132, 0.25, 0.9643], ["Ti", "2e", 0.7648, 0.25, 0.831], ["O", "2e", 0.9528, 0.25, 0.6696], ["O", "2e", 0.9672, 0.25, 0.0759], ["O", "4f", 0.4497, 0.5173, 0.2122]], "relaxed_in": "r²SCAN", "starting_structure": "a calculated one from the Alexandria database"}, "ground_state": {"method": "r²SCAN", "program": "dft", "energy_above_hull_meV_per_atom": 98, "magnetic_order": "none"}, "notes_on_the_results": {"notes": ["The static permittivity is too unsure to count as a result. A vibration at Γ is imaginary, at 42i cm⁻¹, so in r²SCAN the crystal would distort, unless zero-point motion or heat holds it. The ions' response holds only at a minimum. Moving the atoms along the vibration at 42i cm⁻¹ would lower the space group to P2_1. From the electrons and the real vibrations alone, the static permittivity would be 20.7 along b, and from 10.0 to 11.3 in the plane of a and c, with a mean of 14.0. That leaves out a polar vibration that came out imaginary or at zero, so a real crystal's value may be far higher for a field along that vibration's dipole.", "The lowest optical vibration's kinetic energy is 75% O and 23% Ca, and the highest one's 87% O and 12% Ti.", "By site, the lowest vibration's kinetic energy is 56% O2, 23% Ca and 18% O3.", "The structure's symmetry forbids piezoelectricity."], "on_the_method": {"known_error": "In our tests against measurements, in r²SCAN, electronic permittivities under 5, in transition metals' compounds, were typically 10% off (4 crystals)."}}, "run_times": {"this_property": ["r²SCAN DFPT Γ-point phonons, permittivity and Born charges with their ground state (14 atoms, 40 k-points, further k-points of its own for the field's response): 47 s on 16 vCPUs (Intel Xeon)."]}}